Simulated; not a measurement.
{"formula": "BaYCuTe2Se", "space_group": "Cmcm", "property": "point defect", "of": {"defect": "Te on Se's site"}, "method": {"name": "HSE06 supercell at one k-point, with the atoms held where r²SCAN+rVV10 left them after a search in PBEsol, and corrected for its size", "program": "VASP 6.6.1, with our DFT code for the band gap and the permittivities, and pydefect 0.10.1 for the correction"}, "notes": ["Charges from +2 to −2 were calculated, in a supercell of 48 atoms whose images lie 9.8 Å apart. There, at one mean-value k-point, away from Γ, VASP relaxed 15 defect structures with PBEsol, and then, with r²SCAN+rVV10, the best at each charge that the defect held. A relaxation stops, often at its first step in the second functional, once it is predicted to gain under 4 meV more in the first or 8 meV in the second, and that gain is counted. One that runs out of steps may have up to 50 meV left. The size correction (after Kumagai and Oba) uses a static permittivity of 13.5 to 15.3 by axis.", "An electron that might trap itself beside it wasn't sought. Only the nearest neighbours are listed, so longer bonds may be left out.", "The remaining notes are on the crystal's structure and ground state.", "r²SCAN+rVV10 puts Cu's and Ag's filled d levels too high, so such a compound's gap is typically 0.6 to 1.1 eV too narrow, and can close.", "With spin–orbit coupling a gap in r²SCAN+rVV10 is usually too narrow, so it needn't be nearer the real one than the gap without."], "values": {"host_band_gap_eV": 1.27, "stable_charges": [0], "transition_levels": []}, "structure": {"cell": {"a": 4.327, "b": 14.663, "c": 10.849}, "sites": [["Ba", "4c", 0, 0.2693, 0.25], ["Y", "4a", 0, 0, 0], ["Cu", "4c", 0, 0.5293, 0.25], ["Te", "8f", 0, 0.3595, 0.5609], ["Se", "4c", 0, 0.9383, 0.25]], "relaxed_in": "r²SCAN+rVV10", "starting_structure": "a calculated one from the Open Quantum Materials Database"}, "ground_state": {"method": "r²SCAN+rVV10", "program": "our DFT code", "energy_above_hull_meV_per_atom": 0, "magnetic_order": "none"}, "notes_on_the_results": {"notes": ["VASP then ran HSE06 on one of the defect's structures and on the perfect cell, with the atoms held. Those are the states that were stable in r²SCAN or might become so, and the hybrid hasn't tested any other charge. The valence-band top is the perfect cell's highest level, moved by r²SCAN's step from its k-point to the true top, and the gap of 1.3 eV is HSE06's by our DFT code. These values leave out spin–orbit coupling, which narrows the ground state's gap by 0.14 eV.", "The defect is neutral at every Fermi level, with no level found in the gap. No positive state was found to be stable in the gap. No negative state was found to be stable in the gap.", "Counting from the valence-band top, the study from r²SCAN+rVV10's energies, in the same gap, has no level in the gap.", "At a charge of 0, it has 2 Cu at 2.67 Å, 2 Y at 3.01 Å and 2 Ba at 3.37 Å, where Se had 2 Cu at 2.54 Å, 2 Y at 2.86 Å and 2 Ba at 3.29 Å."], "on_the_method": {"known_error": "This sort of defect wasn't checked systematically, but donors' levels deeper than 0.1 eV were 0.3 eV from measured ones on average, and anion vacancies' 0.5 eV."}}, "run_times": {"this_property": ["Our DFT code, r²SCAN single point, 2 runs (12 atoms): 13 s (48 k-points) and 18 s (120 k-points) on 4 vCPUs (AMD EPYC).", "Our DFT code, r²SCAN single point with band energies (12 atoms, 80 k-points, bands at 71 k-points): 13 s on 16 vCPUs (AMD EPYC).", "Our DFT code, r²SCAN single point with band energies (12 atoms, 80 k-points, bands at 15 k-points): 19 s on 4 vCPUs (AMD EPYC).", "Our DFT code, HSE06 single point with band energies (12 atoms, 60 k-points, bands at 2 k-points): 3.5 min on 16 vCPUs (Intel Xeon).", "Our DFT code, HSE06 single point (12 atoms, 60 k-points): 2.0 min on 16 vCPUs (Intel Xeon).", "Our DFT code, r²SCAN single point with band energies (12 atoms, 81 k-points, bands at 4 k-points): 17 s on 4 vCPUs (Intel Xeon).", "Our DFT code, r²SCAN DFPT Γ-point phonons, permittivity and Born charges with their ground state (12 atoms, 80 k-points, 240-point k-mesh for the density and further k-points of its own for the field's response): 2.9 min on 16 vCPUs (Intel Xeon).", "pydefect, finite-size charge corrections, 12 runs: 2 to 3 s each on 4 vCPUs (AMD EPYC), summing to 25 s.", "Its runs, timed or not, include those on the perfect crystal, and the semilocal search for the defect's structures."]}}